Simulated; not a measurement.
{"formula": "GdCd4O(BO3)3", "space_group": "Cm", "property": "band gap", "method": {"name": "HSE06, without phonons or spin–orbit coupling", "program": "dft", "known_error": "In our tests on 31 oxides and halides of Zn, Cd, Ga, In, Ge, Sn or Sb, HSE06's gap was nearly always narrower than the measured one, by 0.55 eV on average."}, "notes": ["Whether the gap is direct is judged in the zone of the magnetic cell, which is twice as large as the crystal's primitive cell and folds its bands.", "HSE06 with spin–orbit coupling isn't set up here for magnets.", "The remaining notes are on the crystal's structure and ground state.", "r²SCAN can choose the wrong magnetic order, or give one to a crystal that really has none."], "values": {"band_gap_eV": 3.71, "gap_type": "indirect", "least_direct_gap_eV": 3.78, "band_gap_with_spin_orbit_eV": null}, "structure": {"cell": {"a": 7.934, "b": 15.711, "c": 3.528, "beta": 100.12}, "sites": [["Gd", "2a", 0.0018, 0, -0.0058], ["Cd", "4b", 0.1435, 0.3874, 0.336], ["Cd", "4b", 0.2677, 0.1842, 0.6394], ["B", "2a", 0.3752, 0, 0.7082], ["B", "4b", 0.4579, 0.3036, 0.091], ["O", "2a", 0.2011, 0, 0.5849], ["O", "2a", 0.8224, 0, 0.4209], ["O", "4b", 0.0968, 0.1435, 0.0736], ["O", "4b", 0.298, 0.3255, 0.8963], ["O", "4b", 0.4614, 0.0764, 0.7691], ["O", "4b", 0.4797, 0.232, 0.3158]], "relaxed_in": "r²SCAN", "starting_structure": "a measured one from the Crystallography Open Database"}, "ground_state": {"method": "r²SCAN", "program": "dft", "energy_above_hull_meV_per_atom": 6, "band_gap_eV": 2.63, "magnetic_order": "antiferromagnetic"}, "run_times": {"this_property": ["HSE06 single point with band energies (36 atoms, 3×3×3 k-mesh, bands at 5 k-points, spin-polarised): 63 s on 32 vCPUs (AMD EPYC)."]}}